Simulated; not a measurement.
{"formula": "Pt2AuBi8", "space_group": "C2/m", "property": "relaxed structure and formation energy", "method": {"name": "r²SCAN+rVV10", "program": "dft"}, "notes": ["The values with spin–orbit coupling rest on a further run, with no atom moved. All the others leave it out. In our tests on four compounds of Pb, formation energies lay 0.12 eV per atom below measured enthalpies on average without the coupling, and 0.03 below with it.", "The hull is built from a list of measured and predicted phases of these elements, in the same method. Most of those were relaxed by a learned potential and then loosely by DFT, which in a few left the potential's cell as it was.", "In our tests the cohesive energies of 22 transition metals missed by 0.4 eV per atom on average, and a compound carries its elements' errors in proportion.", "Without spin–orbit coupling, which lowers free atoms of Tl, Pb, Bi and Po, the cohesive energy is too high.", "The states at the Fermi level are averaged over about 0.1 eV.", "A label such as Bi1 counts that element's sites, in the structure's order.", "The formation energy is relative to fcc Pt, fcc Au and rhombohedral Bi.", "Our list of phases has no other structure of this formula, so none was compared."], "structure": {"cell": {"a": 11.525, "b": 8.243, "c": 6.418, "beta": 93.42}, "sites": [["Pt", "4i", 0.241, 0, 0.0145], ["Au", "2a", 0, 0, 0], ["Bi", "4i", 0.1425, 0, 0.4016], ["Bi", "4i", 0.3895, 0, 0.7017], ["Bi", "8j", 0.1209, 0.2618, 0.7891]], "relaxed_in": "r²SCAN+rVV10", "before_relaxation": {"source": "a calculated one from the Alexandria database", "space_group": "C2/m", "cell": {"a": 11.757, "b": 8.369, "c": 6.416, "beta": 93.11}, "sites": [["Pt", "4i", 0.239, 0, 0.0085], ["Au", "2a", 0, 0, 0], ["Bi", "4i", 0.1406, 0, 0.4026], ["Bi", "4i", 0.3904, 0, 0.6969], ["Bi", "8j", 0.1202, 0.2663, 0.7912]]}}, "values": {"formation_energy_eV_per_atom": -0.026, "energy_above_hull_meV_per_atom": 125, "cohesive_energy_eV_per_atom": 3.34, "band_gap_eV": 0.0, "states_at_fermi_level_per_eV_per_atom": 0.46, "unenhanced_sommerfeld_coefficient_mJ_per_K2_per_mol_of_atoms": 1.08, "density_g_per_cm3": 12.33, "volume_Å3_per_atom": 27.67, "magnetic_order": "none", "formation_energy_with_spin_orbit_eV_per_atom": 0.018, "band_gap_with_spin_orbit_eV": 0.0, "states_at_fermi_level_with_spin_orbit_per_eV_per_atom": 0.55, "dimensions_of_bonding": 3, "is_polar": false, "nearest_neighbours_Å": {"Pt–Bi": 2.72, "Pt–Au": 2.77}, "neighbours": {"Pt": "6 Bi at 2.72 to 2.90 Å and 1 Au at 2.77 Å", "Au": "2 Pt at 2.77 Å and 6 Bi (4 at 2.94 and 2 at 2.97 Å)", "Bi1": "1 Pt at 2.79 Å, 1 Au at 2.97 Å and 3 Bi (2 at 3.31 and 1 at 3.34 Å)", "Bi2": "1 Pt at 2.72 Å and 3 Bi (2 at 3.33 and 1 at 3.34 Å)", "Bi3": "2 Pt at 2.78 and 2.90 Å, 1 Au at 2.94 Å and 2 Bi at 3.31 and 3.33 Å"}, "lowest_mixture_of_other_formulas": [{"formula": "PtBi2", "space_group": "Pbca", "share_of_atoms": 0.545, "formation_energy_eV_per_atom": -0.274, "structure_is_from": "the Materials Project"}, {"formula": "AuBi2", "space_group": "Pa-3", "share_of_atoms": 0.273, "formation_energy_eV_per_atom": -0.003, "structure_is_by_analogy": true}, {"formula": "Bi", "share_of_atoms": 0.182}], "energy_above_that_mixture_meV_per_atom": 125}, "notes_on_the_results": {"notes": ["DFT reaches this structure both by itself and after a learned potential has taken the relaxation's first steps. No distortion of lower symmetry was looked for, except any that an order of spins or orbitals brings, so the crystal may be unstable against one.", "No moments survive from a start with parallel spins."], "on_the_method": {"known_error": "On compounds with a large volume per atom in our tests, it missed measured formation enthalpies by 0.06 eV per atom and volumes by 1.7% on average. Its competing phases and elements may have used any of our builds. Put on one zero, their energies agreed within 0.13 meV per atom in nine of ten, but about one magnetic run in fifty ended in another state."}}, "run_times": {"relaxation_and_ground_state": ["The learned potential PET-MAD, first guess at the structure, which DFT may not use (11 atoms): 14 s on 4 vCPUs (AMD EPYC).", "r²SCAN+rVV10 single point, 2 runs (11 atoms, 30 k-points, spin-polarised): 24 to 25 s each on 4 vCPUs (Intel Xeon).", "r²SCAN+rVV10 single point, 3 runs (11 atoms): from 8 s (135 k-points, light settings) to 13 s (288 k-points) on 16 vCPUs (Intel Xeon), summing to 32 s.", "r²SCAN+rVV10 relaxation, 2 runs (11 atoms): 9 s (50 k-points, 5 steps) and 15 s (147 k-points, 11 steps) on 16 vCPUs.", "r²SCAN+rVV10 single point with band energies (11 atoms, 144 k-points, bands at 214 k-points): 24 s on 16 vCPUs (Intel Xeon).", "r²SCAN+rVV10 single point with density of states (11 atoms, 75 k-points, 600-point k-mesh for the density of states): 8 s on 16 vCPUs (AMD EPYC).", "r²SCAN+rVV10+SOC single point with density of states (11 atoms, 75 k-points, 600-point k-mesh for the density of states): 46 s on 16 vCPUs (Intel Xeon).", "Together these used 40 vCPU-minutes."]}}